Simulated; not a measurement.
{"formula": "Li2Ni3F8", "space_group": "C2/m", "property": "orbital make-up of the electronic states", "method": {"name": "r²SCAN+U (U = 2.4 eV on Ni), with Löwdin's projections of the states", "program": "our DFT code", "known_error": "In our tests on eleven compounds of Cr to Ni, VASP's U, which acts on other orbitals than our DFT code's, gave the d states 1 to 9 points more of the valence edge, in one made the lowest empty state another band's, and moved the d states' centre up by up to 0.4 eV and the anion's p down by up to 0.6 in the five where those were compared, while another choice of orbitals often changes a share by 10 to 60% of itself."}, "notes": ["Our DFT code projects the states on free atoms' orbitals, made orthogonal by Löwdin's method, and our own script averages over energy, so counts and shares are approximate.", "A shell's centre is the mean energy of the middle 80% of its filled states, over all its element's atoms, and its marks are the means around their 10% and 90% points. Its count includes its share of the bonds, so a formally empty shell has one too.", "What a shell has below the lowest energy that is counted, as in the 2s bands of N, O and F, is left out, so its count can be short.", "Energies are from the valence-band top, and states are counted down to −12 eV. A shell may have gaps between its marks, so its centre is a mean and needn't be a level. Weight in a distant band can pull a mark far out, and the centre too.", "The U lowers the filled states of the shell that it acts on and raises the empty ones, so these figures depend on its size.", "The shares of the highest filled and the lowest empty state are means over any states that are degenerate with them. Those within 0.3 eV can differ, since a flatter band nearby can outweigh that state.", "The rest of the states lies in shells that aren't named, such as most elements' outer s, or in no orbital, as between the atoms. Most metals' empty p shells aren't projected on, so their neighbours' counts and shares take in part of that weight.", "The remaining notes are on the crystal's structure and ground state.", "In our tests on five chlorides and bromides, the gap in r²SCAN with a U was up to 1.5 eV too narrow. We have tested no fluoride, whose gap may be several eV too narrow.", "r²SCAN+U can choose the wrong magnetic order, or give one to a crystal that really has none."], "caution": "The crystal's structure or ground state is in some doubt; see the notes after the results.", "values": {"filled_shells": {"Ni 3d": {"electrons_per_atom": 8.2, "centre_eV": -1.78, "lower_mark_eV": -4.9, "upper_mark_eV": -0.4}, "F 2p": {"electrons_per_atom": 5.7, "centre_eV": -3.12, "lower_mark_eV": -5.0, "upper_mark_eV": -1.0}}, "shares_within_0.3_eV_of_the_valence_band_top_percent": {"Ni 3d": 61, "F 2p": 39, "the rest": 1}, "shares_within_0.3_eV_of_the_conduction_band_bottom_percent": {"Ni 3d": 89, "F 2p": 8, "the rest": 3}, "shares_of_the_highest_filled_state_percent": {"F 2p": 60, "Ni 3d": 40}, "shares_of_the_lowest_empty_state_percent": {"Ni 3d": 89, "F 2p": 6, "the rest": 5}, "other_spins_edge_below_the_valence_band_top_eV": 0.11, "other_spins_edge_above_the_conduction_band_bottom_eV": 0.7, "top_and_bottom_have_opposite_spins": true}, "structure": {"cell": {"a": 10.038, "b": 6.016, "c": 5.16, "beta": 111.76}, "sites": [["Li", "4i", 0.3215, 0, 0.8619], ["Ni", "2a", 0, 0, 0], ["Ni", "4h", 0, 0.26, 0.5], ["F", "4i", 0.1154, 0, 0.744], ["F", "4i", 0.3833, 0, 0.2567], ["F", "8j", 0.1108, 0.2415, 0.252]], "relaxed_in": "r²SCAN+U (U = 2.4 eV on Ni)", "starting_structure": "a calculated one from the Alexandria database"}, "ground_state": {"method": "r²SCAN+U", "program": "our DFT code", "energy_above_hull_meV_per_atom": 41, "magnetic_order": "ferromagnetic", "kind_of_order_is_decided_in_this_method": false}, "notes_on_the_results": {"notes": ["The remaining notes are on the crystal's structure and ground state.", "The magnetic order is undecided, since the lowest states are too close to rank with confidence."]}, "run_times": {"this_property": ["Our DFT code, r²SCAN+U single point with density of states (13 atoms, 150 k-points, 1,452-point k-mesh for the density of states, spin-polarised): 62 s on 16 vCPUs (Intel Xeon)."]}}